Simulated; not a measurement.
{"property": "segregation of a dopant, solute or vacancy to a planar fault", "host": "Ir", "host_structure": "fcc", "fault": "intrinsic stacking fault on (1 1 1)", "guest": "Pd on a site of Ir", "series": ["Guests on sites of Ir at the intrinsic stacking fault on (1 1 1) in fcc Ir"], "definition": "A segregation energy is that of the cell with the guest at a site, less that with it at the reference, 12.2 Å from the fault's middle. A negative one means that the fault binds the guest.", "method": "r²SCAN, with plane waves and PAW, in a fixed periodic cell of 132 sites, in which the faults lie 24 Å apart and the guest 9.4 Å from its images. The learned potential PET-MAD, which knows no charge, relaxed 15 starts, with the guest or its neighbours pushed off each site. r²SCAN relaxed every atom, from each ideal site, keeping each start's symmetry. The plane waves faded out smoothly about a cutoff of 570 eV, with Gaussian smearing of 0.2 eV, and energies are taken to zero width. It was relaxed on 4×4×1 k-points, and its energy is on 7×7×2. The DFT code's search for lower electronic states ran on each final structure, on the coarser mesh, and included magnetic ones. PBEsol and RPBE repeated the main sites as single points on r²SCAN's structures, at 360 and 360 eV. The structures were scaled by 0.996 for PBEsol and 1.011 for RPBE, which brings the pure host to that functional's own volume. There is no spin–orbit coupling, and no vibration or temperature. Neighbours are listed out to 3.32 Å, or to 1.22 times the nearest one's distance if that is more.", "known_errors": "No segregation energy has been checked directly. The changes that they imply in an intrinsic fault's energy missed their check against four measured alloys of Cu and Ag, with 5 to 10% of solute: all fell, as measured, but the median error was 75% (8 mJ/m²), and the three of Cu fell too far. Wider or longer cells, or denser k-meshes, moved the energies of ten substitutional solutes in nonmagnetic elemental metals by 0.005 eV (5%) on average, and at most by 0.02. Larger cells weren't tried in compounds. A search with three times the starts and no symmetry changed one of 13 cases drawn at random, none of them an interstitial, by over 0.01 eV. That was Ni in TiN, by 0.06, which can leave its site in several directions. A metal's expansion is an estimate, corrected by the finer mesh's stress and a guessed stiffness, and can differ by 0.05 Å from its relaxed structure's.", "segregation_energy_on_the_site_nearest_the_fault's_middle_eV": {"r2SCAN": -0.143, "PBEsol": -0.123, "RPBE": -0.12}, "agreement": "The methods agree on the sign. They span 0.023, or 18% of their mean size.", "sites": [{"height_ang": -1.12, "segregation_energy_eV": {"r2SCAN": -0.143, "PBEsol": -0.123, "RPBE": -0.12}, "r2SCAN": {"without_the_guest": {"stacking": "hexagonal", "neighbours_ang": "9 Ir at 2.718, 3 Ir at 2.741", "bader_charge_e": -0.02}, "neighbours_ang": "9 Ir at 2.737, 3 Ir at 2.763", "move_off_the_site_ang": 0.0, "bader_charge_e": 0.04, "segregation_on_the_coarser_mesh_eV": -0.18}}, {"height_ang": -3.34, "segregation_energy_eV": {"r2SCAN": 0.013, "PBEsol": 0.016, "RPBE": 0.016}, "r2SCAN": {"without_the_guest": {"stacking": "cubic", "neighbours_ang": "6 Ir at 2.715, 6 Ir at 2.719", "bader_charge_e": 0.02}, "neighbours_ang": "3 Ir at 2.729, 6 Ir at 2.736, 3 Ir at 2.744", "move_off_the_site_ang": 0.01, "bader_charge_e": 0.06, "segregation_on_the_coarser_mesh_eV": -0.026}}, {"height_ang": -5.55, "segregation_energy_eV": {"r2SCAN": 0.017}, "r2SCAN": {"without_the_guest": {"stacking": "cubic", "neighbours_ang": "3 Ir at 2.713, 9 Ir at 2.720", "bader_charge_e": 0.0}, "neighbours_ang": "9 Ir at 2.738, 3 Ir at 2.744", "move_off_the_site_ang": 0.0, "bader_charge_e": 0.05, "segregation_on_the_coarser_mesh_eV": -0.012}}, {"height_ang": -10.0, "segregation_energy_eV": {"r2SCAN": -0.005}, "r2SCAN": {"without_the_guest": {"stacking": "cubic", "neighbours_ang": "12 Ir at 2.719", "bader_charge_e": 0.0}, "neighbours_ang": "12 Ir at 2.740", "move_off_the_site_ang": 0.0, "bader_charge_e": 0.05, "segregation_on_the_coarser_mesh_eV": -0.026}}, {"height_ang": -12.22, "role": "the reference", "stands_at_eV": 0.0, "r2SCAN": {"without_the_guest": {"stacking": "cubic", "neighbours_ang": "12 Ir at 2.719", "bader_charge_e": 0.0}, "neighbours_ang": "12 Ir at 2.740", "move_off_the_site_ang": 0.0, "bader_charge_e": 0.05}}], "change_in_the_fault's_energy_for_each_percent_of_those_sites_mJ_per_m2": {"about": "It's an estimate for dilute guests spread at random, with no segregation. One part sums the energies on the 6 atomic planes of Ir nearest the fault, and is uncertain by about 0.8, from the reference alone. The other is from the clean fault's energies in the DFT code under biaxial strains of ±2%, as each per cent changes the lattice by +0.012%, taken as alike along all axes.", "r2SCAN": -5.9, "its_parts": {"from_the_sites": -5.7, "from_the_lattice": -0.2}}, "relaxation_volume_at_the_reference_from_the_cell's_pressure_r2SCAN_ang3": 0.5, "clean_fault_r2SCAN": {"energy_mJ_per_m2": 437, "expansion_along_the_normal_ang": 0.01, "volume_for_each_site_ang3": 14.22}, "perfect_crystal_r2SCAN": {"space_group": "Fm-3m (225)", "unstrained_cell_to_which_the_indices_refer": {"a_ang": 3.845, "b_ang": 3.845, "c_ang": 3.845, "alpha": 90.0, "beta": 90.0, "gamma": 90.0}, "bulk_modulus_at_fixed_shape_and_sites_GPa": 377}, "structures_r2SCAN": {"about": "The atoms are those nearest the guest, in Å from it, with z along the fault's normal.", "cell_ang": [[8.157, -4.709, 0.0], [0.0, 9.419, 0.0], [0.0, 0.0, 24.431]], "at_a_height_of_-1.12_ang": ["Pd 0.000 0.000 0.000", "Ir 1.372 0.792 -2.232", "Ir 1.367 2.372 0.004", "Ir 2.737 -0.002 0.004", "Ir 0.000 -1.584 -2.232", "Ir -1.371 -2.369 0.004", "Ir 1.371 -2.369 0.004", "Ir -1.372 0.792 -2.232", "Ir -2.737 -0.002 0.004", "Ir -1.367 2.372 0.004", "Ir 1.367 0.789 2.268", "Ir 0.000 -1.578 2.268", "Ir -1.367 0.789 2.268", "Ir -2.708 -1.564 -2.204", "Ir 2.708 -1.564 -2.204", "Ir 0.000 3.127 -2.204", "Ir -2.710 -1.564 2.241", "Ir 2.710 -1.564 2.241", "Ir 0.000 3.129 2.241", "Ir 0.000 0.000 4.453", "Ir -1.360 -0.785 -4.428", "Ir 0.000 1.570 -4.428", "Ir 1.360 -0.785 -4.428", "Ir 2.720 3.139 -2.212", "Ir 4.078 0.786 -2.212", "Ir -1.358 -3.925 -2.212", "Ir 1.358 -3.925 -2.212", "Ir -4.078 0.786 -2.212", "Ir -2.720 3.139 -2.212", "Ir -4.078 -2.354 0.005"], "at_the_reference": ["Pd 0.000 0.000 0.000", "Ir 1.369 2.371 0.000", "Ir 2.738 0.000 0.000", "Ir -1.369 -2.371 0.000", "Ir 1.369 -2.371 0.000", "Ir -2.738 0.000 0.000", "Ir -1.369 2.371 0.000", "Ir 1.369 0.791 -2.240", "Ir -1.369 -0.791 2.240", "Ir 1.369 -0.791 2.240", "Ir 0.000 -1.581 -2.240", "Ir 0.000 1.581 2.240", "Ir -1.369 0.791 -2.240", "Ir 2.711 1.565 2.214", "Ir -2.711 -1.565 -2.214", "Ir 0.000 -3.130 2.214", "Ir 2.711 -1.565 -2.214", "Ir -2.711 1.565 2.214", "Ir 0.000 3.130 -2.214", "Ir 4.078 2.355 0.000", "Ir 0.000 4.709 0.000", "Ir 4.078 -2.355 0.000", "Ir 2.721 -3.139 2.221", "Ir 1.358 -3.926 -2.221", "Ir -1.358 3.926 2.221", "Ir -2.721 3.139 -2.221", "Ir 1.360 0.785 4.443", "Ir -1.360 -0.785 -4.443", "Ir 0.000 -1.571 4.443", "Ir 1.360 -0.785 -4.443"]}, "run_times": ["r²SCAN relaxation of the perfect crystal, in the DFT code (1 atoms): 14 s on 8 vCPUs (AMD EPYC).", "r²SCAN relaxation of a fault, with single points of it and of the perfect crystal, in the DFT code, in which at least one calculation stopped for want of memory (11 atoms): 489 s on 16 vCPUs (AMD EPYC).", "a search of a guest's sites and forms on the learned potential PET-MAD (132 atoms): 58 s on 16 vCPUs (AMD EPYC).", "r²SCAN runs of the wide cell without a guest, in the DFT code, 2 runs (132 atoms): 158 to 470 s each on 16 vCPUs (AMD EPYC).", "r²SCAN relaxation and single point of a guest at one site, in the DFT code, 5 runs (132 atoms): 2,565 to 3,234 s each on 16 vCPUs (AMD EPYC).", "PBEsol search for the perfect crystal's volume, in the DFT code (1 atoms): 5 s on 8 vCPUs (AMD EPYC).", "PBEsol single points on r²SCAN's structures, in the DFT code, 3 runs (132 atoms): 362 to 841 s each on 16 vCPUs (AMD EPYC, Intel Xeon).", "RPBE search for the perfect crystal's volume, in the DFT code (1 atoms): 4 s on 8 vCPUs (AMD EPYC).", "RPBE single points on r²SCAN's structures, in the DFT code, 3 runs (132 atoms): 490 to 709 s each on 16 vCPUs (AMD EPYC)."]}